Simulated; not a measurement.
{"formula": "V3Al", "space_group": "P4/mmm", "property": "band gap", "method": {"name": "HSE06, without phonons or spin–orbit coupling", "program": "dft", "known_error": "In our tests HSE06 closed several narrow gaps, of up to 0.3 eV, and an optical one of 0.75 eV. A zero can also be false where the real crystal has a lower symmetry."}, "notes": ["The remaining notes are on the crystal's structure and ground state.", "r²SCAN can give a metal moments that are too large, or that the real one lacks, and can choose the wrong order.", "r²SCAN's large moments on V made several metals' volumes over 5% too large in our tests."], "caution": "The crystal's structure or ground state is in some doubt; see the notes after the results.", "values": {"band_gap_eV": 0.0}, "measured": ["Measured on V3Al (phase not stated): band gap 0 eV (a metal, no gap).", "Measured on V3Al (A15, Pm-3n): band gap 0 eV (a metal, no gap)."], "structure": {"cell": {"a": 3.078, "c": 5.985}, "sites": [["V", "1a", 0, 0, 0], ["V", "2h", 0.5, 0.5, 0.2296], ["Al", "1b", 0, 0, 0.5]], "relaxed_in": "r²SCAN", "starting_structure": "a guess, made by putting other elements into another crystal's structure, and relaxing or resizing it with learned potentials"}, "ground_state": {"method": "r²SCAN", "program": "dft", "energy_above_hull_meV_per_atom": 47, "band_gap_eV": 0.0, "magnetic_order": "antiferromagnetic"}, "notes_on_the_results": {"notes": ["The remaining notes are on the crystal's structure and ground state.", "The crystal lies 47 meV per atom above another structure of this formula, one from our own calculations in space group Fm-3m."]}, "run_times": {"this_property": ["HSE06 single point with band energies (8 atoms, 180 k-points, bands at 8 k-points, spin-polarised): 80 s on 16 vCPUs (AMD EPYC).", "HSE06 single point (8 atoms, 180 k-points, spin-polarised): 46 s on 16 vCPUs (AMD EPYC).", "Together these used 34 vCPU-minutes."]}}